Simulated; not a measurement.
{"formula": "Cr2O3", "space_group": "R-3c", "property": "relaxed structure and ground state", "method": {"name": "rVV10", "program": "VASP 6.6.1", "in_general": "The crystal is relaxed with density functional theory in VASP, a plane-wave PAW code, using rVV10, a nonlocal van der Waals functional, with spin. DFT starts from a learned potential's guess (PET-MAD or PET-OMat) where that lies near the starting structure, and from the starting structure too where the guess goes far. A few collinear magnetic orders are tried wherever a moment survives, and the relaxation keeps the starting symmetry unless such an order lowers it. All this is at 0 K, for perfectly ordered crystals, without zero-point energy, spin–orbit coupling or a Hubbard U. VASP gives the energies, forces and stresses, and our own optimiser moves the atoms and the cell, with the stress corrected for the finite cutoff.", "caveats": ["This functional's exchange is a GGA's, which makes a magnetic insulator's gap far too narrow, or closes it. In our test rev-vdW-DF2 gave NiCl₂ 1.0 eV, where HSE06 gave 4.2."]}, "notes": ["This functional's exchange is a GGA's, which makes a magnetic insulator's gap far too narrow, or closes it. In our test rev-vdW-DF2 gave NiCl₂ 1.0 eV, where HSE06 gave 4.2."], "structure": {"cell": {"a": 4.968, "c": 13.851}, "sites": [["Cr", "12c", 0, 0, 0.154], ["O", "18e", 0.3115, 0, 0.25]], "relaxed_in": "rVV10", "starting_structure": "a measured one from the Crystallography Open Database", "before_relaxation": {"space_group": "R-3c", "cell": {"a": 4.957, "c": 13.592}, "sites": [["Cr", "12c", 0, 0, 0.1525], ["O", "18e", 0.3057, 0, 0.25]]}}, "values": {"volume_Å3_per_atom": 9.87, "density_g_per_cm3": 5.12, "formation_energy_eV_per_atom": -2.175, "band_gap_eV": 1.63, "least_direct_gap_eV": 1.68, "magnetic_order": "antiferromagnetic", "net_spin_moment_μB_per_formula_unit": 0.0, "largest_atomic_spin_moment_μB": 2.21}, "measured": ["Measured at an unlisted temperature: a = 4.957 Å and c = 13.592 Å (Sawada, Materials Research Bulletin, 1994; COD 9015000). The relaxed volume is 2.4% larger. In the measured cell, the relaxed fractional coordinates put every atom within 0.03 Å of its measured place."], "notes_on_the_results": {"notes": ["Relaxed Cr₂O₃: space group R-3c, 10 atoms in the primitive cell, 9.87 Å³ per atom, 5.12 g/cm³", "Neighbours: Cr has 6 O (3 at 1.97 and 3 at 2.04 Å) [CrO₆ octahedron, angles 82 to 98°]. O has 4 Cr (2 at 1.97 and 2 at 2.04 Å). The shortest Cr–Cr distance is 2.66 Å.", "Formation energy: −2.175 eV per atom, from antiferromagnetic bcc Cr (space group Im-3m) and O₂ molecules.", "Magnetism: antiferromagnetic, with no net moment. Spins are opposed in all of the Cr–Cr pairs at 2.66 Å and in all at 2.89 Å. The spins form alternating (012) layers, 1.4 to 2.3 Å apart. The moments within atomic spheres, whose radii are about 0.4 of each atom's shortest bond and so grow with it, are Cr ±2.21 μB.", "This is the lowest state found from 12 collinear starts. On the structure relaxed from parallel spins, rougher runs with fewer k-points give the states these energies in meV per Cr, by the share of Cr–Cr pairs that are opposed: this order (all at 2.74 Å, all at 2.96 Å and none at 3.70 Å), −103; all at 2.74 Å, 2/3 at 2.96 Å and 1/3 at 3.70 Å, −72; all at 2.74 Å, half at 2.96 Å and half at 3.70 Å, −56; none at 2.74 Å, all at 2.96 Å and all at 3.70 Å, −55; parallel, 0. With each relaxed and with the full k-points, this state lies 133 meV per Cr below parallel spins. The list leaves out further states, from −46 up.", "Band gap (rVV10): 1.63 eV, indirect, from a point near k = (0.22, 0.22, 0) to a point near k = (0.04, 0, 0.78). The least direct gap is 1.68 eV, at a point near k = (0, 0.36, 0.78). Here k is in the reciprocal axes of the conventional cell."]}, "run_times": {"this_calculation": ["VASP, rVV10 single point, 10 runs (10 atoms): from 25 s (108 k-points, light settings) to 1.8 min (6×6×6 k-mesh, spin-polarised) on 16 vCPUs, summing to 11 min.", "VASP, rVV10 single point, 6 runs (20 atoms, spin-polarised, light settings): from 88 s (49 k-points) to 3.8 min (54 k-points) on 32 vCPUs, summing to 13 min.", "The learned potential PET-OMat, finite-difference Hessian to precondition DFT's relaxation, 3 runs: from 7 s to 10 s (both of those: 10 atoms) on 4 vCPUs (AMD EPYC), summing to 26 s.", "VASP, rVV10 relaxation, 2 runs (10 atoms, spin-polarised): 4.5 min (108 k-points, 4 steps) and 4.8 min (4×4×4 k-mesh, 5 steps) on 16 vCPUs (AMD EPYC).", "VASP, rVV10 relaxation (20 atoms, 24 k-points, spin-polarised, 5 steps): 9.3 min on 32 vCPUs (AMD EPYC).", "VASP, rVV10 single point with band energies (10 atoms, 6×6×6 k-mesh, bands at 146 k-points, spin-polarised): 4.6 min on 16 vCPUs (AMD EPYC).", "Together these used 19 vCPU-hours."]}}